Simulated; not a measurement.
{"step": "HCOOH* → COOH* + H*", "covered_by": "PF3*, 3 in the cell, or 3.0 a nm²", "face": "Rh(111)", "about": "Part of a network of reactions for the thermal atomic layer deposition of Rh on itself. The slab was cut from the crystal at rev-vdW-DF2's lattice (a = 3.811 Å), and is 6.6 Å thick, with its lowest 50% of atoms held. In rev-vdW-DF2's tests of this slab with Cl, CO and an adatom, a finer k-mesh than the energies' moved an energy of adsorption by up to 0.01 eV (0.6%), a wider cell (where the site was the same) by 0.04 eV (2.1%), and more held layers by 0.06 eV (3.0%), where the percentages are of those energies' mean size. The clean slab has no moment in rev-vdW-DF2, but r²SCAN+rVV10 has a magnetic state that is 3 meV an atom lower, which isn't used.", "method": "Plane-wave PAW DFT in our DFT code. rev-vdW-DF2 made the structures and vibrations, from starts that learned potentials proposed, and r²SCAN+rVV10, optB88-vdW and RPBE are single points on those structures. optB88-vdW is close kin to rev-vdW-DF2, so their agreement shows little. RPBE has no dispersion, so it binds large fragments too weakly, to the slab and to each other. A star marks what is adsorbed. Energies are electronic, with no zero-point energy unless they say so. PET-MAD ran with D3 dispersion. The slab is Rh64, with its lowest 32 atoms held, in a cell of 1.01 nm² by 22.5 Å, with a dipole correction. Its k-mesh is 2×2 shifted for structures and 3×3 shifted for energies, which are extrapolated from a Gaussian smearing of 0.2 eV. Each energy had a search for lower electronic states. rev-vdW-DF2's also tested for a magnet, and the other methods have spin only where it found one. In a bond or a structure the slab's atoms are marked (s) and the layer's (l), and z is from the slab's highest atom under the layer alone. Atoms count as bonded within 1.22 times the sum of their covalent radii plus 0.1 Å, and hollows of different stacking aren't told apart. Wavenumbers are with the slab held still, so by the reduced mass the stretch of a bond to one of its atoms is too low, by up to about half where that atom is much the lighter. The layer is held still too, so the stretch of a heavy atom's bond to one of its light atoms can be several times too low. The layer's copies are spectators, and whatever the equation names is added to them. Every structure has that same count, which stay whole on the slab but are arranged anew, and its energy is taken against the layer alone, as its own search arranged it, which needn't be the lowest way. What is added can squeeze the spectators into the rest of a small cell, which can cost more than on a wide face at this coverage. Only a metal atom that is added, bare or in a complex, may bond to spectators, and not if one of its ligands is their like. Any other bond to one counts as another species, and so as another step. Whether such a layer would form, or last at a process's temperature, isn't tested here. Each reactant and product is at its lowest found, in a cell of its own with the whole layer.", "the_layer_alone_in_rev-vdW-DF2": {"copies_by_their_bonds": {"P to 1 Rh": 3}}, "search": "The learned potential PET-MAD began 18 scans and 40 guesses with the bonds half made, tried tops in 64 further arrangements of the spectators, and refined the lowest. DFT tried 3 of its lowest paths, and a lower one may exist. Moves between sites, of the spectators too, are taken to be faster than the step.", "known_errors": ["Against 15 barriers of small molecules on Ru, Rh, Ir and NiAl, derived from measurements (three are those of functionals that match molecular beams, one of them RPBE), the mean absolute error was 0.41 eV (46% of the mean size) in rev-vdW-DF2, 0.50 (55%) in r²SCAN+rVV10, 0.35 (39%) in optB88-vdW and 0.16 (18%) in RPBE. On average rev-vdW-DF2 put the 7 from the gas 0.56 eV (77%) too low, the 5 splittings on the surface 0.29 eV (31%) too low and the 3 recombinations 0.28 eV (22%) too high. In rev-vdW-DF2, 29 differences between them of over 0.2 eV (0.87 on average) were 58% off, and 86% had the right sign. So rev-vdW-DF2 missed our pass mark (0.2 eV and 25%, with differences under 50% off and 85% right in sign). RPBE met it. Trends between faces are barely tested. No measured case had a halogen, a precursor or a large ligand, or was on Mo or a silicide.", "That check is of clean faces. Among spectators only two values were checked, water's binding among O on Ru and CO's barrier to burning among O on Rh (with 0.44 of a layer, against the measured 0.5), and the mean absolute error was 0.18 eV (20% of the mean size) in rev-vdW-DF2, 0.33 (37%) in r²SCAN+rVV10, 0.18 (21%) in optB88-vdW and 0.27 (30%) in RPBE. These are too few for a pass.", "A lower arrangement may exist. A fragment that is no step's reactant has seldom had such a start.", "Of 161 random states and tops on covered faces, a search twice as long from another seed found one lower by over 0.1 eV for 29 (18%), by 1.12 eV at most, and only a higher one for 25. It found one for 1 of the 2 that had none.", "In 14 random cases with no spin in the narrower cells, VASP's r²SCAN+rVV10 gave the saddles' heights over their two ends within 0.008 eV of this program's on average (1.0% of their mean size), and 0.04 eV at worst."], "outcome": "The top is a saddle that was converged on DFT's forces, with a negative curvature along its mode. DFT relaxations from its two sides gave the structures before and after it. Those could stop at 0.05 eV/Å, so either may be a shelf and no true minimum.", "top_above_the_reactants_eV": {"covered": {"rev-vdW-DF2": 0.42, "r²SCAN+rVV10": 0.37, "optB88-vdW": 0.46, "RPBE": 0.58, "range": "0.21 eV, 46% of their mean size (0.09 eV without RPBE)"}}, "top_above_the_free_molecule_eV": {"covered": {"rev-vdW-DF2": -0.39, "r²SCAN+rVV10": -0.64, "optB88-vdW": -0.42, "RPBE": 0.55, "range": "1.19 eV, 238% of their mean size (0.25 eV without RPBE)", "signs": "differ, but only by RPBE's"}, "clean": {"rev-vdW-DF2": -0.28, "r²SCAN+rVV10": -0.53, "optB88-vdW": -0.28, "RPBE": 0.53}}, "top_above_the_products_eV": {"covered": {"rev-vdW-DF2": 1.0, "r²SCAN+rVV10": 1.1, "optB88-vdW": 0.94, "RPBE": 0.99, "range": "0.16 eV, 16% of their mean size (0.16 eV without RPBE)"}, "clean": {"rev-vdW-DF2": 1.05, "r²SCAN+rVV10": 1.15, "optB88-vdW": 1.0, "RPBE": 1.03}}, "reaction_energy_eV": {"covered": {"rev-vdW-DF2": -0.57, "r²SCAN+rVV10": -0.73, "optB88-vdW": -0.48, "RPBE": -0.41, "range": "0.32 eV, 58% of their mean size (0.25 eV without RPBE)", "signs": "agree"}}, "rise_of_the_top_from_the_clean_face_eV": {"rev-vdW-DF2": -0.11, "r²SCAN+rVV10": -0.12, "optB88-vdW": -0.14, "RPBE": 0.02, "range": "0.16 eV, of values near zero (0.03 eV without RPBE)", "signs": "too near zero to tell"}, "rates": {"about": "By transition-state theory, at kT/h over the highest in free energy of the top and the two sides, with no tunnelling, diffusion or count of equivalent paths. Where two fragments meet, a constant is per site, and is to be multiplied by both coverages. The adsorbate's atoms vibrate harmonically on a rigid slab, with imaginary modes and those under 50 cm⁻¹ raised to that, which understates the entropy of what is loosely bound. They leave out the layer's own vibrations and the entropy of its arrangements.", "°C": [200, 300, 400], "forward": {"rev-vdW-DF2_zero_point_change_to_the_top_eV": -0.06, "rev-vdW-DF2_prefactor_over_the_top_at_300_°C_per_s": "2.4e+12", "log10_rate_constant_per_s": {"rev-vdW-DF2": [8.5, 9.2, 9.7], "r²SCAN+rVV10": [9.0, 9.7, 10.1], "optB88-vdW": [8.1, 8.9, 9.4], "RPBE": [6.9, 7.9, 8.6], "range": [2.1, 1.8, 1.5], "range_without_RPBE": [0.9, 0.8, 0.7]}}, "backward": {"rev-vdW-DF2_zero_point_change_to_the_top_eV": 0.05, "rev-vdW-DF2_prefactor_over_the_top_at_300_°C_per_s": "9.8e+12", "log10_rate_constant_per_s": {"rev-vdW-DF2": [1.9, 3.8, 5.2], "r²SCAN+rVV10": [0.7, 2.9, 4.4], "optB88-vdW": [2.4, 4.3, 5.6], "RPBE": [1.9, 3.9, 5.2], "range": [1.7, 1.4, 1.2], "range_without_RPBE": [1.7, 1.4, 1.2]}}, "from_the_gas": {"about": "Of an ideal gas that is trapped at every collision, and then either leaves or takes this step, on 15 sites a nm². It assumes a free way to where the path begins, which may be a ready hole in the layer, so the real chance may be orders of magnitude lower.", "collisions_per_site_and_s_at_10_Pa": [12000.0, 11000.0, 10000.0], "log10_chance_per_collision_if_the_way_in_is_free": {"rev-vdW-DF2": [-0.2, -0.6, -1.0], "r²SCAN+rVV10": [0.0, 0.0, 0.0], "optB88-vdW": [-0.1, -0.4, -0.8], "RPBE": [-9.9, -8.8, -8.0], "range": [9.9, 8.8, 8.0], "range_without_RPBE": [0.2, 0.6, 1.0]}}}, "in_rev-vdW-DF2": {"apart": {"HCOOH*": "O to 1 Rh", "H*": "H to 3 Rh", "COOH*": "O to 1 Rh; C to 1 Rh"}, "along_the_path": {"before": {"eV_against_the_top_on_the_structures_mesh": -0.2, "parting_C2–H3_Å": 1.1, "bonded": "O to 1 Rh"}, "top": {"eV_against_the_top_on_the_structures_mesh": 0.0, "parting_C2–H3_Å": 1.17, "bonded": "O to 1 Rh; C to 1 Rh; H to 1 Rh"}, "after": {"eV_against_the_top_on_the_structures_mesh": -0.81, "parting_C2–H3_Å": 2.43, "bonded": "O to 1 Rh; C to 1 Rh; H to 3 Rh"}}, "at_the_top": {"bonds_to_the_slab_Å": {"O1–Rh(s)": [2.15], "C2–Rh(s)": [2.2], "H3–Rh(s)": [1.95]}, "own_bonds_Å": {"O1–C2": 1.27, "C2–H3": 1.17, "C2–O4": 1.34, "O4–H5": 0.98}, "bader_charge_e": -0.16, "bader_charges_e": {"O1": -1.06, "C2": 1.3, "H3": 0.08, "O4": -1.06, "H5": 0.6}, "work_function_eV": {"the_layer_alone": 5.61, "with_it": 5.33}, "wavenumbers_cm-1": "105i 80 104 150 175 259 547 625 809 1087 1107 1272 1409 2249 3531", "to_the_nearest_spectators_Å": ["H5–F(l) 2.12", "O1–P(l) 3.41", "O4–F(l) 3.66"], "structure_Å": "O1 0.00 0.00 1.94; C2 0.58 1.13 1.96; H3 1.72 1.24 1.76; O4 0.16 2.10 2.80; H5 -0.74 1.85 3.13; Rh(s) -0.09 -0.64 -0.11; Rh(s) 1.23 1.70 -0.06; F(l) -2.84 1.70 2.97; P(l) -1.50 -3.05 2.13; F(l) -1.98 5.07 2.91"}}, "notes": ["On the clean face, the saddle's mode hardly changes the reacting C–H distance, so it's mainly another motion, such as a turn, a slide or an approach to the slab."], "doubts": ["The barrier to getting through the layer from the gas has no estimate here, and may be what limits this step."], "run_times": ["a search for a fragment's layers with the learned potential PET-MAD (96 atoms): 1,648 s on 16 vCPUs (AMD EPYC).", "anneals by molecular dynamics, and relaxations with a learned potential, and not DFT (76 atoms): 96 s on one shared H100.", "relaxations with a learned potential, and not DFT (76 atoms): 1 s on one shared H100.", "rev-vdW-DF2 relaxation of a slab in our DFT code, 4 runs (76 atoms): 60 to 144 s each on 16 vCPUs (AMD EPYC).", "rev-vdW-DF2 single point on a slab in our DFT code, with a search for lower electronic states, 3 runs (76 to 81 atoms): 48 to 293 s each on 16 vCPUs (AMD EPYC, Intel Xeon).", "a search for a fragment's poses with the learned potential PET-MAD (69 atoms): 564 s on 16 vCPUs (AMD EPYC).", "a search for a step's saddles with the learned potential PET-MAD, 2 runs (69 to 81 atoms): 1,164 s each on 16 vCPUs (AMD EPYC, Intel Xeon).", "a search for a fragment's poses among spectators with the learned potential PET-MAD (81 atoms): 436 s on 16 vCPUs (Intel Xeon).", "rev-vdW-DF2 search for a saddle and its ends in our DFT code, with the learned potential PET-MAD choosing the steps (81 atoms): 800 s on 16 vCPUs (AMD EPYC).", "r²SCAN+rVV10 single point on a slab in our DFT code, with a search for lower electronic states, 2 runs (76 to 81 atoms): 117 to 145 s each on 16 vCPUs (AMD EPYC).", "optB88-vdW single point on a slab in our DFT code, with a search for lower electronic states, 2 runs (76 to 81 atoms): 39 to 67 s each on 16 vCPUs (AMD EPYC, Intel Xeon).", "RPBE single point on a slab in our DFT code, with a search for lower electronic states, 2 runs (76 to 81 atoms): 44 to 51 s each on 16 vCPUs (AMD EPYC, Intel Xeon).", "rev-vdW-DF2 force constants of an adsorbate by finite differences in our DFT code (81 atoms): 987 s on 16 vCPUs (Intel Xeon)."]}